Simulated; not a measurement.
{"formula": "SrAl2O4", "space_group": "P2_1", "property": "an insulator's gap by self-consistent GW, with excitons in the screening", "method": {"name": "QSGW with the vertex, starting from the crystal as relaxed in r²SCAN", "program": "VASP 6.6.1; our DFT code", "as_run": ["QSGW with the vertex, by VASP on top of our DFT code's G₀W₀, on the structure that r²SCAN relaxed in our DFT code, without spin–orbit coupling or phonons. Starting from HSE06, the levels and orbitals are iterated in both G and the screening, first plainly and then with the attraction between electrons and holes in the screening."], "by_quantity": ["band gap, least direct gap: QSGW with the vertex"], "in_general": "Quasiparticle self-consistent GW, with a vertex that adds the attraction between electrons and holes to its screening, and so removes most of plain QSGW's excess. A like method missed measured gaps by 0.3 eV on average over 101 crystals (Großmann and colleagues, 2025). Spin–orbit coupling and phonons, which both narrow gaps, are left out. Our DFT code calculates the first step and VASP the further cycles. Our own scripts extrapolate the first step in plane waves and k-points, add the cycles' change, corrected for their coarse mesh, and interpolate onto denser bands.", "caveats": ["The vertex's step is from 4 k-points, with 76 filled bands and 32 empty ones. The numerical error is about ±0.40 eV, its largest part from the vertex's bands and cycles."]}, "notes": ["QSGW with the vertex, by VASP on top of our DFT code's G₀W₀, on the structure that r²SCAN relaxed in our DFT code, without spin–orbit coupling or phonons. Starting from HSE06, the levels and orbitals are iterated in both G and the screening, first plainly and then with the attraction between electrons and holes in the screening.", "The attraction between electrons and holes makes the electrons screen more strongly, and that is what narrows the gap."], "structure": {"cell": {"a": 5.164, "b": 8.808, "c": 8.445, "beta": 93.5}, "sites": [["Sr", "2a", 0.199, 0, 0.0303], ["Sr", "2a", 0.2516, 0.9929, 0.4898], ["Al", "2a", 0.2, 0.323, 0.32], ["Al", "2a", 0.2222, 0.3247, 0.7082], ["Al", "2a", 0.2713, 0.6547, 0.2], ["Al", "2a", 0.2883, 0.662, 0.8099], ["O", "2a", 0.0623, 0.1985, 0.8287], ["O", "2a", 0.0979, 0.8276, 0.7941], ["O", "2a", 0.1016, 0.5093, 0.7322], ["O", "2a", 0.1181, 0.275, 0.5131], ["O", "2a", 0.3439, 0.5027, 0.3282], ["O", "2a", 0.3541, 0.6064, 0.0082], ["O", "2a", 0.4083, 0.1769, 0.2687], ["O", "2a", 0.4369, 0.8218, 0.2639]], "relaxed_in": "r²SCAN", "starting_structure": "a measured one from the Crystallography Open Database"}, "values": {"band_gap_by_QSGW_with_the_vertex_in_eV": 8.66, "least_direct_gap_by_QSGW_with_the_vertex_in_eV": 8.74}, "notes_on_the_results": {"notes": ["Band gap by QSGW with the vertex: 8.66 eV, indirect, from the zone-boundary point k = (0.5, 0, 0) to Γ. The least direct gap is 8.74 eV, at Γ. Here k is in the reciprocal axes of the conventional cell.", "Between the two edge states HSE06 gives a gap of 5.95 eV, one step of GW from it gives 7.79, QSGW gives 9.01 and QSGW with the vertex gives 8.66."], "on_the_method": {"uncertainty_of_the_calculation": {"band gap": "0.4 eV"}}}, "run_times": {"this_calculation": ["Our DFT code, G₀W₀@HSE06 quasiparticle energies with their ground state, 2 runs (28 atoms, 951 bands, 100 eV screening cutoff): 72 s (8 k-points) and 1.8 min (16 k-points) on 16 vCPUs (AMD EPYC).", "Our DFT code, G₀W₀@r²SCAN quasiparticle energies with their ground state, 2 runs (28 atoms, 2 k-points): 13 s (951 bands, 100 eV screening cutoff) and 27 s (1,049 bands, 105 eV screening cutoff) on 4 vCPUs (AMD EPYC).", "Our DFT code, G₀W₀@r²SCAN quasiparticle energies with their ground state (28 atoms, 2 k-points, 1,957 bands, 165 eV screening cutoff): 37 s on 16 vCPUs (Intel Xeon).", "Our DFT code, G₀W₀@r²SCAN quasiparticle energies with their ground state (28 atoms, 2 k-points, 3,762 bands, 260 eV screening cutoff): 66 s on 60 vCPUs (AMD EPYC).", "Our DFT code, r²SCAN single point with band energies (28 atoms, 24 k-points, bands at 4 k-points): 16 s on 4 vCPUs (AMD EPYC 9R45)."]}}